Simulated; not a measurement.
{"formula": "La2Au7Al3", "space_group": "P2/m", "property": "relaxed structure and formation energy", "method": {"name": "r²SCAN", "program": "our DFT code", "known_error": "On alloys and other crystals with few anions or none in our tests, it missed measured formation enthalpies by 0.05 eV per atom and volumes by 1.5% on average. Its competing phases and elements may have used any of our builds. Put on one zero, their energies agreed within 0.13 meV per atom in nine of ten, but about one magnetic run in fifty ended in another state."}, "notes": ["A learned potential took the relaxation's first steps, and DFT finished it. No distortion of lower symmetry was looked for, except any that an order of spins or orbitals brings, so the crystal may be unstable against one.", "The values with spin–orbit coupling rest on a further run, with no atom moved. All the others leave it out. In our tests on six compounds, our DFT code and VASP differed by 0.01 eV per atom on average in the coupling's effect on the formation energy.", "The hull is built from a list of measured and predicted phases of these elements, in the same method. Most of those were relaxed by a learned potential and then loosely by DFT, which in a few left the potential's cell as it was.", "In our tests the cohesive energies of 22 transition metals missed by 0.4 eV per atom on average, and a compound carries its elements' errors in proportion.", "The states at the Fermi level are averaged over about 0.1 eV.", "A label such as Au1 counts that element's sites, in the structure's order.", "The formation energy is relative to double hcp La, fcc Au and fcc Al.", "Our list of phases has no other structure of this formula, so none was compared."], "structure": {"cell": {"a": 5.796, "b": 4.481, "c": 9.337, "beta": 91.08}, "sites": [["La", "2m", 0.2324, 0, 0.7522], ["Au", "1b", 0, 0.5, 0], ["Au", "1e", 0.5, 0.5, 0], ["Au", "1f", 0, 0.5, 0.5], ["Au", "2m", 0.2605, 0, 0.1], ["Au", "2m", 0.2856, 0, 0.4112], ["Al", "1h", 0.5, 0.5, 0.5], ["Al", "2n", 0.2379, 0.5, 0.2482]], "relaxed_in": "r²SCAN", "before_relaxation": {"source": "a guess, made by putting other elements into another crystal's structure, and relaxing or resizing it with learned potentials", "space_group": "P2/m", "cell": {"a": 5.724, "b": 4.495, "c": 9.31, "beta": 90.96}, "sites": [["La", "2m", 0.2363, 0, 0.7536], ["Au", "1b", 0, 0.5, 0], ["Au", "1e", 0.5, 0.5, 0], ["Au", "1f", 0, 0.5, 0.5], ["Au", "2m", 0.2581, 0, 0.1018], ["Au", "2m", 0.2808, 0, 0.4114], ["Al", "1h", 0.5, 0.5, 0.5], ["Al", "2n", 0.2392, 0.5, 0.2468]]}}, "values": {"formation_energy_eV_per_atom": -0.679, "energy_above_hull_meV_per_atom": 58, "cohesive_energy_eV_per_atom": 4.23, "band_gap_eV": 0.0, "states_at_fermi_level_per_eV_per_atom": 0.44, "unenhanced_sommerfeld_coefficient_mJ_per_K2_per_mol_of_atoms": 1.05, "density_g_per_cm3": 11.9, "volume_Å3_per_atom": 20.21, "magnetic_order": "none", "formation_energy_with_spin_orbit_eV_per_atom": -0.701, "band_gap_with_spin_orbit_eV": 0.0, "states_at_fermi_level_with_spin_orbit_per_eV_per_atom": 0.44, "dimensions_of_bonding": 3, "is_polar": false, "nearest_neighbours_Å": {"Au–Al": 2.64, "La–Au": 3.2}, "neighbours": {"La": "12 Au at 3.20 to 3.56 Å and 6 Al (2 at 3.53, 2 at 3.62 and 2 at 3.80 Å)", "Au1 and Au2": "2 Al at 2.67 to 2.80 Å, 6 Au at 2.81 to 2.90 Å and 4 La at 3.51 to 3.56 Å [distorted icosahedron]", "Au3": "4 Al (2 at 2.75 and 2 at 2.90 Å), 4 Au at 2.92 Å and 4 La at 3.50 Å", "Au4": "2 Al at 2.64 Å, 6 Au (5 at 2.81 to 2.91 and 1 at 3.38 Å) and 3 La (1 at 3.20, 1 at 3.22 and 1 at 3.25 Å)", "Au5": "4 Al (2 at 2.69 and 2 at 2.72 Å), 4 Au (1 at 2.91, 2 at 2.92 and 1 at 2.96 Å) and 3 La (2 at 3.21 and 1 at 3.34 Å)", "Al1": "6 Au (4 at 2.69 and 2 at 2.90 Å), 2 Al at 2.77 Å and 4 La at 3.62 Å [icosahedron]", "Al2": "7 Au at 2.64 to 2.80 Å, 1 Al at 2.77 Å and 4 La (2 at 3.53 and 2 at 3.80 Å) [icosahedron]"}, "lowest_mixture_of_other_formulas": [{"formula": "La2Au6Al3", "space_group": "R-3c", "share_of_atoms": 0.611, "formation_energy_eV_per_atom": -0.79, "structure_is_by_analogy": true}, {"formula": "La2Au9Al3", "space_group": "C2/c", "share_of_atoms": 0.389, "formation_energy_eV_per_atom": -0.654, "structure_is_from": "Alexandria"}], "energy_above_that_mixture_meV_per_atom": 58}, "repeats": [{"of": "relaxation and ground state", "report": ["VASP relaxed La₂Au₇Al₃ again in r²SCAN, from our DFT code's structure but with its own starting spins, with VASP's own PAW files and energies of the elements. Our DFT code's values are in brackets.", "It has space group P2/m, with a = 5.792 Å (5.796 Å), b = 4.482 Å (4.481 Å), c = 9.326 Å (9.337 Å), β = 90.91° (91.08°), and no atom shifted by more than 0.015 Å within the cell.", "Formation energy: −0.679 eV per atom (−0.679).", "Volume: 20.17 Å³ per atom (20.21).", "Gap: 0.00 eV (0.00)."], "run_times": {"this_calculation": ["The learned potential PET-OMat, finite-difference Hessian to precondition DFT's relaxation, 2 runs (12 atoms): 9 s each on 4 vCPUs (Intel Xeon)."]}}], "notes_on_the_results": {"notes": ["The relaxed crystal is itself among the listed phases, one built by analogy with a form of La₂Cu₇Al₃.", "No lower state came from starting with parallel or opposed spins."]}, "run_times": {"relaxation_and_ground_state": ["The learned potential PET-MAD, first guess at the structure, which DFT may not use (12 atoms): 11 s on 4 vCPUs (Intel Xeon).", "Our DFT code, r²SCAN single point, 3 runs (12 atoms): from 17 s (128 k-points, light settings) to 26 s (140 k-points, light settings) on 4 vCPUs, summing to 66 s.", "Our DFT code, r²SCAN single point, 9 runs: from 10 s (12 atoms, 140 k-points, spin-polarised, light settings) to 34 s (24 atoms, 64 k-points, spin-polarised, light settings) on 16 vCPUs, summing to 2.7 min.", "Our DFT code, r²SCAN relaxation (12 atoms, 160 k-points, 5 steps): 12 s on 16 vCPUs (AMD EPYC).", "Our DFT code, r²SCAN single point with band energies (12 atoms, 180 k-points, bands at 250 k-points): 18 s on 16 vCPUs (AMD EPYC).", "Our DFT code, r²SCAN single point with density of states (12 atoms, 80 k-points, 640-point k-mesh for the density of states): 11 s on 16 vCPUs (AMD EPYC).", "Our DFT code, r²SCAN+SOC single point with density of states (12 atoms, 80 k-points, 640-point k-mesh for the density of states): 46 s on 16 vCPUs (AMD EPYC).", "Together these used 71 vCPU-minutes."]}}